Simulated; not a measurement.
{"formula": "Ba6Rh5O16", "space_group": "Cmce", "property": "electric field gradients and quadrupole couplings", "method": {"name": "r²SCAN", "program": "dft", "known_error": "In our tests on 74 crystals, none a known magnet or with a U, 83 quadrupole couplings lay typically 10% from the measured ones, but small ones can be far off, and in four salts with nearly degenerate d orbitals Fe's Mössbauer splittings were mostly 1.6 to 3 times too large."}, "notes": ["The gradients are for atoms at rest. Vzz is the tensor's principal value of largest size. A coupling is the size of eQVzz/h, for the isotope's tabulated quadrupole moment Q (Stone, IAEA, INDC(NDS)-0833, 2021). A site's number counts its element's sites in the structure's order.", "The gradients are those of the magnetic state, whose order, uneven filling of the orbitals or slight distortion can give a site a gradient or an asymmetry that the structure's symmetry forbids. Where it makes a site's atoms differ, the largest is given. An NQR line leaves out the hyperfine field of that order, which would split it.", "The remaining notes are on the crystal's structure and ground state.", "Without a U, r²SCAN can turn an insulating oxide or halide with moments into a metal.", "r²SCAN can give a metal moments that are too large, or that the real one lacks, and can choose the wrong order."], "caution": "The crystal's structure or ground state is in some doubt; see the notes after the results.", "values": {"sites": {"Ba1": {"Vzz_1e21_V_per_m2": -3.91, "asymmetry": 0.79, "isotope": "137Ba", "quadrupole_coupling_size_MHz": 22.3, "highest_NQR_line_MHz": 12.3}, "Ba2": {"Vzz_1e21_V_per_m2": 8.75, "asymmetry": 0.01, "isotope": "137Ba", "quadrupole_coupling_size_MHz": 49.9, "highest_NQR_line_MHz": 25.0}, "Ba3": {"Vzz_1e21_V_per_m2": 9.03, "asymmetry": 0.21, "isotope": "137Ba", "quadrupole_coupling_size_MHz": 51.5, "highest_NQR_line_MHz": 26.0}, "Rh1": {"Vzz_1e21_V_per_m2": 20.9, "asymmetry": 0.07}, "Rh2": {"Vzz_1e21_V_per_m2": 13.3, "asymmetry": 0.03}, "Rh3": {"Vzz_1e21_V_per_m2": 2.24, "asymmetry": 0.49}, "O1": {"Vzz_1e21_V_per_m2": 10.7, "asymmetry": 0.05, "Vzz_axis": "towards a neighbouring Rh", "isotope": "17O", "quadrupole_coupling_size_MHz": 6.65, "highest_NQR_line_MHz": 1.99}, "O2": {"Vzz_1e21_V_per_m2": -8.86, "asymmetry": 0.36, "Vzz_axis": "along a", "isotope": "17O", "quadrupole_coupling_size_MHz": 5.49, "highest_NQR_line_MHz": 1.61}, "O3": {"Vzz_1e21_V_per_m2": 11.3, "asymmetry": 0.03, "Vzz_axis": "along b (towards a neighbouring Rh)", "isotope": "17O", "quadrupole_coupling_size_MHz": 7.01, "highest_NQR_line_MHz": 2.1}, "O4": {"Vzz_1e21_V_per_m2": -11.7, "asymmetry": 0.08, "Vzz_axis": "along a", "isotope": "17O", "quadrupole_coupling_size_MHz": 7.22, "highest_NQR_line_MHz": 2.16}, "O5": {"Vzz_1e21_V_per_m2": -10.1, "asymmetry": 0.29, "Vzz_axis": "at 89° to its shortest bond (to Rh)", "isotope": "17O", "quadrupole_coupling_size_MHz": 6.26, "highest_NQR_line_MHz": 1.85}, "O6": {"Vzz_1e21_V_per_m2": -11.1, "asymmetry": 0.08, "Vzz_axis": "at 90° to its shortest bond (to Rh)", "isotope": "17O", "quadrupole_coupling_size_MHz": 6.87, "highest_NQR_line_MHz": 2.06}}}, "structure": {"cell": {"a": 5.789, "b": 13.314, "c": 20.605}, "sites": [["Ba", "8f", 0, 0.088, 0.3242], ["Ba", "8f", 0, 0.1157, 0.8383], ["Ba", "8f", 0, 0.1436, 0.5234], ["Rh", "4a", 0, 0, 0], ["Rh", "8f", 0, 0.1213, 0.0906], ["Rh", "8f", 0, 0.2496, 0.1873], ["O", "8e", 0.25, 0.2543, 0.25], ["O", "8f", 0, 0.0913, 0.1875], ["O", "8f", 0, 0.1053, 0.6801], ["O", "8f", 0, 0.1519, 0.9945], ["O", "16g", 0.2247, 0.2309, 0.1152], ["O", "16g", 0.2377, 0.0155, 0.0703]], "relaxed_in": "r²SCAN", "starting_structure": "a guess, made by putting other elements into another crystal's structure, and relaxing or resizing it with learned potentials"}, "ground_state": {"method": "r²SCAN", "program": "dft", "energy_above_hull_meV_per_atom": 0, "magnetic_order": "ferromagnetic", "kind_of_order_is_decided_in_this_method": false}, "notes_on_the_results": {"notes": ["By Löwdin's projections, O3's p orbital along the axis of Vzz holds 1.43 electrons, and the two across it 1.73 each on average; O4's p orbital along the axis of Vzz holds 1.82 electrons, and the two across it 1.54 each on average; O6's p orbital along the axis of Vzz holds 1.81 electrons, and the two across it 1.54 each on average. These counts move charge from anions to cations, so they compare only between sites with like neighbours, and to about 0.03 electron. In our tests such counts followed large changes of a gradient, but not always those of about 10%.", "At Ba1, Ba2, Ba3, Rh1, Rh2 and Rh3, a coarser mesh of k-points may change the gradient by up to a quarter, or by 0.04 × 10²¹ V/m² where it is small.", "The remaining notes are on the crystal's structure and ground state.", "The magnetic order is undecided, since the lowest states are too close to rank with confidence.", "The ground state leaves out spin–orbit coupling, which is strong on Rh, and can change or remove the moments, and with them the order and any gap."]}, "run_times": {"this_property": ["r²SCAN single point with electric field gradients, 2 runs (54 atoms, spin-polarised): 3.5 min (96 k-points) and 4.8 min (160 k-points) on 16 vCPUs (Intel Xeon).", "r²SCAN single point (54 atoms, 180 k-points, spin-polarised): 6.3 min on 16 vCPUs (Intel Xeon).", "Together these used 3.9 vCPU-hours."]}}